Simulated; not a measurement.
{"formula": "MgMnPd14", "space_group": "P4/mmm", "property": "electric field gradients and quadrupole couplings", "method": {"name": "r²SCAN", "program": "our DFT code", "known_error": "In our tests on 74 crystals, none a known magnet or with a U, 83 quadrupole couplings lay typically 10% from the measured ones, but small ones can be far off, and in four salts with nearly degenerate d orbitals Fe's Mössbauer splittings were mostly 1.6 to 3 times too large."}, "notes": ["The gradients are for atoms at rest. Vzz is the tensor's principal value of largest size. A coupling is the size of eQVzz/h, for the isotope's tabulated quadrupole moment Q (Stone, IAEA, INDC(NDS)-0833, 2021). A site's number counts its element's sites in the structure's order.", "The gradients are those of the magnetic state, whose order, uneven filling of the orbitals or slight distortion can give a site a gradient or an asymmetry that the structure's symmetry forbids. Where it makes a site's atoms differ, the largest is given. An NQR line leaves out the hyperfine field of that order, which would split it.", "The remaining notes are on the crystal's structure and ground state.", "r²SCAN can give a metal moments that are too large, or that the real one lacks, and can choose the wrong order."], "caution": "Some of these results are doubtful; see the notes after them.", "values": {"sites": {"Mg": {"Vzz_1e21_V_per_m2": -0.08, "asymmetry": 0.0, "isotope": "25Mg", "quadrupole_coupling_size_MHz": 0.408, "highest_NQR_line_MHz": 0.122}, "Mn": {"Vzz_1e21_V_per_m2": -0.18, "asymmetry": 0.0, "Vzz_axis": "along c", "isotope": "55Mn", "quadrupole_coupling_size_MHz": 1.48, "highest_NQR_line_MHz": 0.443}, "Pd1": {"Vzz_1e21_V_per_m2": -3.53, "asymmetry": 0.0, "isotope": "105Pd", "quadrupole_coupling_size_MHz": 56.4, "highest_NQR_line_MHz": 16.9}, "Pd2": {"Vzz_1e21_V_per_m2": -3.11, "asymmetry": 0.0, "isotope": "105Pd", "quadrupole_coupling_size_MHz": 49.6, "highest_NQR_line_MHz": 14.9}, "Pd3": {"Vzz_1e21_V_per_m2": null}, "Pd4": {"Vzz_1e21_V_per_m2": -1.99, "asymmetry": 0.44, "isotope": "105Pd", "quadrupole_coupling_size_MHz": 31.8, "highest_NQR_line_MHz": 9.22}, "Pd5": {"Vzz_1e21_V_per_m2": -0.5, "asymmetry": 0.75, "isotope": "105Pd", "quadrupole_coupling_size_MHz": 8.06, "highest_NQR_line_MHz": 2.22}}}, "structure": {"cell": {"a": 5.519, "c": 7.856}, "sites": [["Mg", "1a", 0, 0, 0], ["Mn", "1c", 0.5, 0.5, 0], ["Pd", "1b", 0, 0, 0.5], ["Pd", "1d", 0.5, 0.5, 0.5], ["Pd", "2e", 0, 0.5, 0.5], ["Pd", "2f", 0, 0.5, 0], ["Pd", "8r", 0.2508, 0.2508, 0.2472]], "relaxed_in": "r²SCAN", "starting_structure": "a calculated one from the Alexandria database"}, "ground_state": {"method": "r²SCAN", "program": "our DFT code", "energy_above_hull_meV_per_atom": 8, "magnetic_order": "ferromagnetic"}, "notes_on_the_results": {"notes": ["In 10²¹ V/m², Vzz comes out as −0.4 (asymmetry 0.07) at Pd3. That isn't given as a value, since it changes much with the k-points.", "By Löwdin's projections, Mn's d orbitals hold 5.41 electrons, and dxy + dx²−y² − (dxz + dyz)/2 − dz² is −0.01, with z along the axis of Vzz. These counts move charge from anions to cations, so they compare only between sites with like neighbours, and to about 0.03 electron. A positive imbalance makes Vzz more positive, but uneven p orbitals, which aren't counted, often outweigh it.", "The gradient at Pd1, Pd2, Pd4 and Pd5 is what is left of large parts that cancel. In our repeats of gradients over 0.3 × 10²¹ V/m² that passed our other checks, our DFT code's and VASP's sizes differed by over a quarter at 3 of 36 sites of Pd and 12 of 55 of Pt.", "At Mg, Pd1, Pd2, Pd4 and Pd5, a coarser mesh of k-points may change the gradient by up to a quarter, or by 0.04 × 10²¹ V/m² where it is small."]}, "run_times": {"this_property": ["Our DFT code, r²SCAN single point with electric field gradients, 2 runs (16 atoms, spin-polarised): 56 s (392 k-points) and 69 s (768 k-points) on 16 vCPUs.", "Our DFT code, r²SCAN single point (16 atoms, 1,152 k-points, spin-polarised): 3.9 min on 16 vCPUs (Intel Xeon).", "Together these used 96 vCPU-minutes."]}}